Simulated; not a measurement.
{"formula": "HgCdS2", "space_group": "Pna2_1", "property": "effective masses", "method": {"name": "r²SCAN+rVV10 without spin–orbit coupling or phonons, as the bare bands' conductivity masses, averaged over each edge's carriers at 300 K", "program": "The DFT code and BoltzTraP2 26.3.1"}, "notes": ["A carrier's mass is the harmonic mean over directions.", "The distance to the next band is the least at one k-point, among the states within 0.1 eV of the edge.", "The remaining notes are on the crystal's structure and ground state.", "Without spin–orbit coupling, a narrow gap in r²SCAN+rVV10 of a compound of Sb, Te, Hg or Tl can be too wide as well as too narrow."], "caution": "Some of these results are doubtful; see the notes after them.", "structure": {"cell": {"a": 7.2, "b": 8.304, "c": 6.777}, "sites": [["Hg", "4a", 0.0834, 0.1245, 0], ["Cd", "4a", 0.0838, 0.6245, 0.0002], ["S", "4a", 0.0821, 0.6237, 0.6261], ["S", "4a", 0.0844, 0.1269, 0.6224]], "relaxed_in": "r²SCAN+rVV10", "starting_structure": "a calculated one from the Alexandria database"}, "values": {"electron_mass_mₑ": 0.099, "electron_masses_by_direction_mₑ": {"along c": 0.096, "along b": 0.1, "along a": 0.1}, "electron_density_of_states_mass_mₑ": 0.091, "effective_density_of_conduction_states_at_300_K_per_cm3": 6.9e+17, "conduction_bottom_at": "Γ", "distance_to_the_next_conduction_band_eV": 1.49, "hole_mass_mₑ": 1.0, "hole_masses_by_direction_mₑ": {"along a": 0.93, "along b": 0.93, "along c": 1.4}, "hole_density_of_states_mass_mₑ": 1.6, "effective_density_of_valence_states_at_300_K_per_cm3": 4.9e+19, "valence_top_at": "Γ", "distance_to_the_next_valence_band_eV": 0.0}, "ground_state": {"method": "r²SCAN+rVV10", "program": "dft", "energy_above_hull_meV_per_atom": 25, "magnetic_order": "none"}, "notes_on_the_results": {"notes": ["Two bands meet at the valence top.", "The gap of these bands, 0.70 eV, is well under HSE06's with spin–orbit coupling, 1.31, so a light band's mass is probably too light."], "on_the_method": {"known_error": "These bands' gap is far from HSE06's, which our tests don't cover, and a light band's mass can then be off by a factor of two or more."}}, "run_times": {"this_property": ["r²SCAN+rVV10 single point with band energies, 6 runs (16 atoms, 72 k-points): from 18 s (bands at 36 k-points) to 52 s (bands at 320 k-points) on 16 vCPUs (AMD EPYC), summing to 3.8 min.", "BoltzTraP2, band interpolation and Boltzmann transport (16 atoms, 5 bands, 335 irreducible k-points): 17 s on 4 vCPUs (AMD EPYC).", "Together these used 62 vCPU-minutes."]}}